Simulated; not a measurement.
{"series": "Sn on Al in InAlP₂", "what_changes": "the dopant's concentration, and with it the shape of its ordered array", "about": "These values are gathered from the members' own records, and the series may have further members that aren't given here. A pair of members is compared in the methods that have both. The methods disagree on it if two put it in opposite orders, each by more than any stated margin, and it's otherwise too close to tell if one is within that margin. Signs are counted likewise. A percentage is null where the mean size is within the margin. Agreement between methods doesn't show that they're right.", "quantities": [{"quantity": "free electrons for each dopant, with holes negative", "methods_and_checks": ["Plane-wave PAW calculations in VASP 6.6.1 (our patched build) of ordered supercells with the undoped lattice, on r²SCAN's structures (with rVV10 in a layered host), with no spin–orbit coupling. Our own script unfolds their bands onto the host's."], "members": [{"member": "3.12% of the Al sites (3.4×10²⁰ cm⁻³)", "note": "In r²SCAN, TASK and LAK it has a moment. In r²SCAN its carriers are neither clearly free nor clearly bound. In TASK and LAK other states lie between the host's edges, so the cell's own gap is narrower. In TASK the conduction edge is another state than in the other methods.", "TASK": 0.0, "LAK": 0.0}, {"member": "6.25% of the Al sites (6.8×10²⁰ cm⁻³)", "note": "In HSE06, r²SCAN, TASK and LAK it has a moment. In r²SCAN its carriers are neither clearly free nor clearly bound. In HSE06, TASK and LAK other states lie between the host's edges, so the cell's own gap is narrower. In TASK the conduction edge is another state than in the other methods.", "HSE06": 0.0, "TASK": 0.0, "LAK": 0.0}, {"member": "12.5% of the Al sites (1.4×10²¹ cm⁻³)", "note": "In HSE06, r²SCAN, TASK and LAK it has a moment. In HSE06 and r²SCAN its carriers are neither clearly free nor clearly bound. In HSE06, TASK and LAK other states lie between the host's edges, so the cell's own gap is narrower. In TASK the conduction edge is another state than in the other methods.", "TASK": 0.0, "LAK": 0.0}], "agreement": {"margin": 0.15, "all methods": {"on_each_member's_sign": {"agree": 0, "disagree": 0, "too_close_to_tell": 3}, "on_each_pair's_order": {"agree": 0, "disagree": 0, "too_close_to_tell": 3}}, "LAK against TASK": {"on_each_member's_sign": {"agree": 0, "disagree": 0, "too_close_to_tell": 3}, "on_each_pair's_order": {"agree": 0, "disagree": 0, "too_close_to_tell": 3}, "mean_difference": 0.0, "mean_absolute_difference_as_percent_of_the_mean_size": null, "mean_absolute_difference_in_changes_between_members_as_percent_of_their_mean_size": null}}}, {"quantity": "the gap between the cell's own filled and empty bands, at the undoped lattice, in eV", "methods_and_checks": ["Plane-wave PAW calculations in VASP 6.6.1 (our patched build) of ordered supercells with the undoped lattice, on r²SCAN's structures (with rVV10 in a layered host), with no spin–orbit coupling. Our own script unfolds their bands onto the host's. It's over the k-points that were run, and counts the dopant's own bands. It's negative where they overlap, and isn't given where the carriers are clearly free or a band is partly filled. "], "members": [{"member": "3.12% of the Al sites (3.4×10²⁰ cm⁻³)", "note": "In r²SCAN, TASK and LAK it has a moment. In r²SCAN its carriers are neither clearly free nor clearly bound. In TASK and LAK other states lie between the host's edges, so the cell's own gap is narrower. In TASK the conduction edge is another state than in the other methods.", "TASK": 0.134, "LAK": 0.193}, {"member": "6.25% of the Al sites (6.8×10²⁰ cm⁻³)", "note": "In HSE06, r²SCAN, TASK and LAK it has a moment. In r²SCAN its carriers are neither clearly free nor clearly bound. In HSE06, TASK and LAK other states lie between the host's edges, so the cell's own gap is narrower. In TASK the conduction edge is another state than in the other methods.", "HSE06": 0.178, "r²SCAN": 0.021, "TASK": 0.203, "LAK": 0.218}, {"member": "12.5% of the Al sites (1.4×10²¹ cm⁻³)", "note": "In HSE06, r²SCAN, TASK and LAK it has a moment. In HSE06 and r²SCAN its carriers are neither clearly free nor clearly bound. In HSE06, TASK and LAK other states lie between the host's edges, so the cell's own gap is narrower. In TASK the conduction edge is another state than in the other methods.", "HSE06": 0.123, "TASK": 0.074, "LAK": 0.117}], "agreement": {"margin": 0.01, "all methods": {"on_each_member's_sign": {"agree": 3, "disagree": 0}, "on_each_pair's_order": {"agree": 3, "disagree": 0}}, "LAK against TASK": {"on_each_member's_sign": {"agree": 3, "disagree": 0}, "on_each_pair's_order": {"agree": 3, "disagree": 0}, "mean_difference": 0.039, "mean_absolute_difference_as_percent_of_the_mean_size": 28.5, "mean_absolute_difference_in_changes_between_members_as_percent_of_their_mean_size": 34.1}, "HSE06 against TASK": {"on_each_member's_sign": {"agree": 2, "disagree": 0}, "on_each_pair's_order": {"agree": 1, "disagree": 0}, "mean_difference": 0.012, "mean_absolute_difference_as_percent_of_the_mean_size": 26.7, "mean_absolute_difference_in_changes_between_members_as_percent_of_their_mean_size": 57.4}}}, {"quantity": "the change in the gap between the host's band edges, at the undoped lattice, in eV", "methods_and_checks": ["Plane-wave PAW calculations in VASP 6.6.1 (our patched build) of ordered supercells with the undoped lattice, on r²SCAN's structures (with rVV10 in a layered host), with no spin–orbit coupling. Our own script unfolds their bands onto the host's. None of these functionals has the carriers' dynamical screening, which narrows a real doped crystal's gap, and only the hybrid has part of their exchange. The gap's narrowing by carriers missed our check: for Si in β-Ga₂O₃ and Zn in GaAs, HSE06 gave only about 12% of that inferred from measurements, and the meta-GGAs about 5%. For 11 isovalent dopants in tetrahedral hosts and In₂O₃, HSE06's change of gap, with the lattice free, always had the measured sign, and a median error of 0.02 eV, or 18% (15 to 34% in the meta-GGAs). It missed our check on the differences between one host's dopants. The array's shape matters. For 147 dopants in two shapes of cell, scaled to one concentration, r²SCAN's change of gap differed by a median of 0.012 eV (28% of it), and for one in ten by over 0.04 eV, or more than its own size. The edges are the host's own, at Γ and at M, and each is the mean of any states that the dopant splits, at one k-point of the cell. Its own states, a split-off one or another valley may lie further into the gap."], "members": [{"member": "3.12% of the Al sites (3.4×10²⁰ cm⁻³)", "note": "In r²SCAN, TASK and LAK it has a moment. In r²SCAN its carriers are neither clearly free nor clearly bound. In TASK and LAK other states lie between the host's edges, so the cell's own gap is narrower. In TASK the conduction edge is another state than in the other methods.", "r²SCAN": -0.004, "TASK": 0.02, "LAK": -0.006}, {"member": "6.25% of the Al sites (6.8×10²⁰ cm⁻³)", "note": "In HSE06, r²SCAN, TASK and LAK it has a moment. In r²SCAN its carriers are neither clearly free nor clearly bound. In HSE06, TASK and LAK other states lie between the host's edges, so the cell's own gap is narrower. In TASK the conduction edge is another state than in the other methods.", "HSE06": -0.008, "r²SCAN": -0.007, "TASK": 0.051, "LAK": -0.01}, {"member": "12.5% of the Al sites (1.4×10²¹ cm⁻³)", "note": "In HSE06, r²SCAN, TASK and LAK it has a moment. In HSE06 and r²SCAN its carriers are neither clearly free nor clearly bound. In HSE06, TASK and LAK other states lie between the host's edges, so the cell's own gap is narrower. In TASK the conduction edge is another state than in the other methods.", "HSE06": -0.023, "r²SCAN": -0.018, "TASK": 0.109, "LAK": -0.025}], "agreement": {"margin": 0.01, "all methods": {"on_each_member's_sign": {"agree": 0, "disagree": 1, "too_close_to_tell": 2}, "on_each_pair's_order": {"agree": 0, "disagree": 2, "too_close_to_tell": 1}}, "TASK against r²SCAN": {"on_each_member's_sign": {"agree": 0, "disagree": 1, "too_close_to_tell": 2}, "on_each_pair's_order": {"agree": 0, "disagree": 2, "too_close_to_tell": 1}, "mean_difference": 0.0697, "mean_absolute_difference_as_percent_of_the_mean_size": null, "mean_absolute_difference_in_changes_between_members_as_percent_of_their_mean_size": null}, "LAK against r²SCAN": {"on_each_member's_sign": {"agree": 1, "disagree": 0, "too_close_to_tell": 2}, "on_each_pair's_order": {"agree": 2, "disagree": 0, "too_close_to_tell": 1}, "mean_difference": -0.004, "mean_absolute_difference_as_percent_of_the_mean_size": null, "mean_absolute_difference_in_changes_between_members_as_percent_of_their_mean_size": null}, "HSE06 against r²SCAN": {"on_each_member's_sign": {"agree": 1, "disagree": 0, "too_close_to_tell": 1}, "on_each_pair's_order": {"agree": 1, "disagree": 0}, "mean_difference": -0.003, "mean_absolute_difference_as_percent_of_the_mean_size": 24.0, "mean_absolute_difference_in_changes_between_members_as_percent_of_their_mean_size": 36.4}}}, {"quantity": "the change in the gap once the lattice is free, in eV", "methods_and_checks": ["Plane-wave PAW calculations in VASP 6.6.1 (our patched build) of ordered supercells with the undoped lattice, on r²SCAN's structures (with rVV10 in a layered host), with no spin–orbit coupling. Our own script unfolds their bands onto the host's. None of these functionals has the carriers' dynamical screening, which narrows a real doped crystal's gap, and only the hybrid has part of their exchange. The gap's narrowing by carriers missed our check: for Si in β-Ga₂O₃ and Zn in GaAs, HSE06 gave only about 12% of that inferred from measurements, and the meta-GGAs about 5%. For 11 isovalent dopants in tetrahedral hosts and In₂O₃, HSE06's change of gap, with the lattice free, always had the measured sign, and a median error of 0.02 eV, or 18% (15 to 34% in the meta-GGAs). It missed our check on the differences between one host's dopants. The array's shape matters. For 147 dopants in two shapes of cell, scaled to one concentration, r²SCAN's change of gap differed by a median of 0.012 eV (28% of it), and for one in ten by over 0.04 eV, or more than its own size. The edges are the host's own, at Γ and at M, and each is the mean of any states that the dopant splits, at one k-point of the cell. Its own states, a split-off one or another valley may lie further into the gap. To that is added the undoped host's change of gap, in r²SCAN, under the strain that would free the doped cell."], "members": [{"member": "3.12% of the Al sites (3.4×10²⁰ cm⁻³)", "note": "In r²SCAN, TASK and LAK it has a moment. In r²SCAN its carriers are neither clearly free nor clearly bound. In TASK and LAK other states lie between the host's edges, so the cell's own gap is narrower. In TASK the conduction edge is another state than in the other methods.", "r²SCAN": 0.007, "LAK": 0.005}, {"member": "6.25% of the Al sites (6.8×10²⁰ cm⁻³)", "note": "In HSE06, r²SCAN, TASK and LAK it has a moment. In r²SCAN its carriers are neither clearly free nor clearly bound. In HSE06, TASK and LAK other states lie between the host's edges, so the cell's own gap is narrower. In TASK the conduction edge is another state than in the other methods.", "HSE06": 0.017, "r²SCAN": 0.018, "LAK": 0.015}, {"member": "12.5% of the Al sites (1.4×10²¹ cm⁻³)", "note": "In HSE06, r²SCAN, TASK and LAK it has a moment. In HSE06 and r²SCAN its carriers are neither clearly free nor clearly bound. In HSE06, TASK and LAK other states lie between the host's edges, so the cell's own gap is narrower. In TASK the conduction edge is another state than in the other methods.", "HSE06": 0.029, "r²SCAN": 0.034, "LAK": 0.026}], "agreement": {"margin": 0.01, "all methods": {"on_each_member's_sign": {"agree": 2, "disagree": 0, "too_close_to_tell": 1}, "on_each_pair's_order": {"agree": 2, "disagree": 0, "too_close_to_tell": 1}}, "LAK against r²SCAN": {"on_each_member's_sign": {"agree": 2, "disagree": 0, "too_close_to_tell": 1}, "on_each_pair's_order": {"agree": 2, "disagree": 0, "too_close_to_tell": 1}, "mean_difference": -0.00433, "mean_absolute_difference_as_percent_of_the_mean_size": 22.0, "mean_absolute_difference_in_changes_between_members_as_percent_of_their_mean_size": 22.2}, "HSE06 against r²SCAN": {"on_each_member's_sign": {"agree": 2, "disagree": 0}, "on_each_pair's_order": {"agree": 1, "disagree": 0}, "mean_difference": -0.003, "mean_absolute_difference_as_percent_of_the_mean_size": 11.5, "mean_absolute_difference_in_changes_between_members_as_percent_of_their_mean_size": 25.0}}}, {"quantity": "the lattice's mean linear strain over the dopants' density, in Å³", "methods_and_checks": ["r²SCAN in VASP 6.6.1 (our patched build): the stress of an ordered supercell, relaxed at the undoped lattice, over the host's stiffness. Against measured lattices, for 17 dopants in Si, Ge, diamond, GaAs, GaSb and two oxides, the median error in the strain over the dopants' density was 0.25 Å³, or 9%, with every sign right, which passed our check. In those oxides, Nb's in SrTiO₃ was 1% too large, and Sn's in In₂O₃ 37% too small. It has no layered host."], "members": [{"member": "3.12% of the Al sites (3.4×10²⁰ cm⁻³)", "note": "In r²SCAN, TASK and LAK it has a moment. In r²SCAN its carriers are neither clearly free nor clearly bound. In TASK and LAK other states lie between the host's edges, so the cell's own gap is narrower. In TASK the conduction edge is another state than in the other methods.", "r²SCAN": 5.14}, {"member": "6.25% of the Al sites (6.8×10²⁰ cm⁻³)", "note": "In HSE06, r²SCAN, TASK and LAK it has a moment. In r²SCAN its carriers are neither clearly free nor clearly bound. In HSE06, TASK and LAK other states lie between the host's edges, so the cell's own gap is narrower. In TASK the conduction edge is another state than in the other methods.", "r²SCAN": 5.33}, {"member": "12.5% of the Al sites (1.4×10²¹ cm⁻³)", "note": "In HSE06, r²SCAN, TASK and LAK it has a moment. In HSE06 and r²SCAN its carriers are neither clearly free nor clearly bound. In HSE06, TASK and LAK other states lie between the host's edges, so the cell's own gap is narrower. In TASK the conduction edge is another state than in the other methods.", "r²SCAN": 5.25}]}]}